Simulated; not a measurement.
{"formula": "Ca2ZrS4", "space_group": "Pbam", "property": "effective masses", "method": {"name": "r²SCAN without spin–orbit coupling or phonons, as the bare bands' conductivity masses, averaged over each edge's carriers at 300 K", "program": "The DFT code and BoltzTraP2 26.3.1", "known_error": "In our tests against HSE06 with spin–orbit coupling, r²SCAN's mean masses were 8% off for the electrons of 12 semiconductors and 13% off for the holes of nine, which were mostly too light."}, "notes": ["A carrier's mass is the harmonic mean over directions.", "The distance to the next band is the least at one k-point, among the states within 0.1 eV of the edge.", "The remaining notes are on the crystal's structure and ground state.", "The gap in r²SCAN is typically 20 to 30% too narrow, by our tests."], "structure": {"cell": {"a": 6.999, "b": 11.764, "c": 3.888}, "sites": [["Ca", "4g", 0.0943, 0.3169, 0], ["Zr", "2b", 0, 0, 0.5], ["S", "4g", 0.238, 0.0453, 0], ["S", "4h", 0.1213, 0.7965, 0.5]], "relaxed_in": "r²SCAN", "starting_structure": "a calculated one from the Alexandria database"}, "values": {"electron_mass_mₑ": 0.79, "electron_masses_by_direction_mₑ": {"along c": 0.34, "along a": 1.4, "along b": 8.5}, "electron_density_of_states_mass_mₑ": 1.3, "effective_density_of_conduction_states_at_300_K_per_cm3": 3.9e+19, "conduction_bottom_at": "Γ", "distance_to_the_next_conduction_band_eV": 0.0, "hole_mass_mₑ": 1.1, "hole_masses_by_direction_mₑ": {"along c": 0.87, "along b": 0.87, "along a": 1.8}, "hole_density_of_states_mass_mₑ": 1.1, "effective_density_of_valence_states_at_300_K_per_cm3": 2.9e+19, "valence_top_at": "Γ", "distance_to_the_next_valence_band_eV": 0.17}, "ground_state": {"method": "r²SCAN", "program": "dft", "energy_above_hull_meV_per_atom": 23, "magnetic_order": "none"}, "notes_on_the_results": {"notes": ["The remaining notes are on the crystal's structure and ground state.", "Another structure of this formula, one from our own calculations in space group Cmmm, lies 21 meV per atom below the crystal."]}, "run_times": {"this_property": ["r²SCAN single point with band energies (14 atoms, 30 k-points, bands at 40 k-points): 16 s on 4 vCPUs (AMD EPYC).", "r²SCAN single point with band energies, 5 runs (14 atoms, 30 k-points): from 13 s (bands at 104 k-points) to 18 s (bands at 320 k-points) on 16 vCPUs (AMD EPYC), summing to 76 s.", "BoltzTraP2, band interpolation and Boltzmann transport (14 atoms, 6 bands, 620 irreducible k-points): 17 s on 4 vCPUs (AMD EPYC).", "Together these used 22 vCPU-minutes."]}}